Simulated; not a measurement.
{"formula": "PbGeF6", "space_group": "R-3", "property": "effective masses", "method": {"name": "r²SCAN without spin–orbit coupling or phonons, as the bare bands' conductivity masses, averaged over each edge's carriers at 300 K", "program": "The DFT code and BoltzTraP2 26.3.1"}, "notes": ["A carrier's mass is the harmonic mean over directions.", "The distance to the next band is the least at one k-point, among the states within 0.1 eV of the edge.", "Spin–orbit coupling on its heavy atoms can change the masses markedly.", "Coordinates of k are in the reciprocal axes of the conventional cell.", "The remaining notes are on the crystal's structure and ground state.", "Without spin–orbit coupling, the gap in r²SCAN of a halide of Tl or Pb is typically about 10% too narrow.", "With spin–orbit coupling a gap in r²SCAN is usually too narrow, so it needn't be nearer the real one than the gap without."], "caution": "Some of these results are doubtful; see the notes after them.", "structure": {"cell": {"a": 5.273, "c": 14.742}, "sites": [["Pb", "3a", 0, 0, 0], ["Ge", "3b", 0, 0, 0.5], ["F", "18f", -0.0345, 0.2597, 0.571]], "relaxed_in": "r²SCAN", "starting_structure": "a calculated one, made by putting other elements into a structure from the Materials Project or the Crystallography Open Database and relaxing it with the learned potential PET-OMat"}, "values": {"electron_mass_mₑ": 0.77, "electron_masses_by_direction_mₑ": {"in the ab plane": 0.74, "along c": 0.86}, "electron_density_of_states_mass_mₑ": 0.76, "effective_density_of_conduction_states_at_300_K_per_cm3": 1.7e+19, "conduction_bottom_at": "zone-boundary point k = (0, 0, 1.5)", "distance_to_the_next_conduction_band_eV": 2.01, "hole_mass_mₑ": 7.7, "hole_masses_by_direction_mₑ": {"in the ab plane": 11, "along c": 4.8}, "hole_density_of_states_mass_mₑ": 19, "effective_density_of_valence_states_at_300_K_per_cm3": 2.1e+21, "valence_top_at": "near k = (0, 0.38, 1.29)", "distance_to_the_next_valence_band_eV": 0.94}, "ground_state": {"method": "r²SCAN", "program": "dft", "energy_above_hull_meV_per_atom": 20, "magnetic_order": "none"}, "notes_on_the_results": {"notes": ["The remaining notes are on the crystal's structure and ground state.", "The crystal lies 20 meV per atom above another structure of this formula, one built by analogy with a form of BaSnF₆, in space group R-3 too but with its atoms arranged differently."], "on_the_method": {"known_error": "We have no test on bands as narrow as its holes', whose masses depend strongly on the functional, and whose real carriers often hop as small polarons."}}, "run_times": {"this_property": ["r²SCAN single point with band energies, 3 runs (8 atoms, 98 k-points): from 5 s (bands at 1 k-point) to 9 s (bands at 94 k-points) on 4 vCPUs (Intel Xeon), summing to 20 s.", "r²SCAN single point with band energies, 3 runs (8 atoms, 98 k-points): from 4 s (bands at 299 k-points) to 7 s (bands at 320 k-points) on 16 vCPUs, summing to 16 s.", "BoltzTraP2, band interpolation and Boltzmann transport (8 atoms, 2 bands, 431 irreducible k-points): 9 s on 4 vCPUs (Intel Xeon).", "Together these used 6.2 vCPU-minutes."]}}